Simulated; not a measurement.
{"formula": "Yb2Au3In5", "space_group": "Cmc2_1", "property": "plasma frequency and Fermi velocity", "method": {"name": "r²SCAN", "program": "The DFT code and BoltzTraP2 26.3.1", "known_error": "In our tests on 28 metals, its plasma frequencies missed the measured ones by 13% in the median and were mostly too high, most of all in the magnets Fe and FeSn, at 1.7 and 2.6 times the measured."}, "notes": ["BoltzTraP2 interpolated the bands from 1480 irreducible k-points. The sums over the Fermi surface are at 300 K, without spin–orbit coupling. The plasma frequency is Drude's, unscreened. All electrons are taken to have one mean free path λ, which isn't calculated. Correlations that make electrons heavier are left out.", "The remaining notes are on the crystal's structure and ground state.", "r²SCAN binds trivalent Yb too weakly, by about 0.6 eV for each Yb atom beyond its usual error, and divalent YbCl₂ by 0.4, in our tests against measurement. It also puts Yb's filled 4f levels too high, which narrows the gap of a compound of divalent Yb or closes it."], "caution": "The crystal's structure or ground state is in some doubt; see the notes after the results.", "values": {"plasma_frequency_eV": 3.33, "rms_fermi_velocity_1e5_m_per_s": 3.98, "resistivity_times_mean_free_path_1e-16_ohm_m2": 19.2, "lowest_plasma_frequency_eV": 2.19, "highest_plasma_frequency_eV": 4.35, "resistivity_times_mean_free_path_along_best_axis_1e-16_ohm_m2": 12.1, "resistivity_times_mean_free_path_along_worst_axis_1e-16_ohm_m2": 42.3}, "structure": {"cell": {"a": 4.533, "b": 27.005, "c": 7.475}, "sites": [["Yb", "4a", 0, 0.0205, 0], ["Yb", "4a", 0, 0.3235, 0.0768], ["Au", "4a", 0, 0.1103, 0.7576], ["Au", "4a", 0, 0.2736, 0.5787], ["Au", "4a", 0, 0.4561, 0.7824], ["In", "4a", 0, 0.0992, 0.371], ["In", "4a", 0, 0.2058, 0.2848], ["In", "4a", 0, 0.2077, 0.871], ["In", "4a", 0, 0.3786, 0.5202], ["In", "4a", 0, 0.4462, 0.1671]], "relaxed_in": "r²SCAN", "starting_structure": "a calculated one from the Materials Project"}, "ground_state": {"method": "r²SCAN", "program": "dft", "energy_above_hull_meV_per_atom": 0, "magnetic_order": "none"}, "notes_on_the_results": {"notes": ["The plasma frequency is 4.35 eV along a, 3.11 along c and 2.19 along b, with a root mean square of 3.33. On their own k-mesh, these sums have 0.61 states per eV and atom at the Fermi level.", "The resistivity times λ is 12.1 × 10⁻¹⁶ Ω m² along a, 20.0 along c and 42.3 along b, with a harmonic mean of 19.2.", "The remaining notes are on the crystal's structure and ground state.", "The crystal's relaxation moved far from the starting structure.", "Spin–orbit coupling takes the ground state's density of states at the Fermi level from 0.62 to 1.37 per eV per atom. So large a change may come from a sharp peak, and is then unreliable."]}, "run_times": {"this_property": ["r²SCAN single point with band energies, 12 runs (20 atoms, 120 k-points): from 35 s (bands at 43 k-points) to 3.8 min (bands at 320 k-points) on 16 vCPUs, summing to 30 min.", "BoltzTraP2, band interpolation and Boltzmann transport, 5 runs (20 atoms): from 7 s (37 bands, 96 irreducible k-points) to 29 s (36 bands, 1,480 irreducible k-points) on 4 vCPUs (Intel Xeon), summing to 70 s.", "Together these used 8.0 vCPU-hours."]}}